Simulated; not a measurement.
{"formula": "ScSeS", "space_group": "P-1", "property": "refractive index and optical absorption", "method": {"name": "r²SCAN by independent particles, moved to HSE06's gap, without excitons, local fields, phonons or spin–orbit coupling", "program": "dft", "known_error": "In our tests on 54 crystals with direct gaps over 1.2 eV, it missed the refractive index measured below the gap by 3% on average, while Abbe numbers were about a quarter too high, and absorption near the edge was often only half the measured."}, "notes": ["Local fields, which are strong in a molecule or a molecular ion, would lower the index most along its bonds, and can halve the birefringence.", "The onsets share the error of HSE06's gap. In our tests on 150 semiconductors to which it gave 1 to 4 eV, HSE06 missed the measured gap by 0.3 eV on average, and was up to about 1 eV too narrow in ionic ones.", "Coordinates of k are in the reciprocal axes of the conventional cell.", "The remaining notes are on the crystal's structure and ground state.", "The gap in r²SCAN is typically 20 to 30% too narrow, by our tests."], "structure": {"cell": {"a": 3.892, "b": 5.166, "c": 6.981, "alpha": 70.28, "beta": 77.33, "gamma": 87.69}, "sites": [["Sc", "2i", 0.2078, 0.1741, 0.1787], ["Se", "2i", 0.3939, 0.7741, 0.5253], ["S", "2i", 0.2039, 0.7188, 0.0767]], "relaxed_in": "r²SCAN", "starting_structure": "a calculated one from the Alexandria database"}, "values": {"refractive_index_at_long_wavelengths": 2.96, "electronic_permittivity": 8.82, "refractive_index_at_589_nm": 3.81, "refractive_index_at_589_nm_by_polarisation": {"at 34° from c": 3.03, "at 15° from a": 3.14, "along b": 5.26}, "birefringence_at_long_wavelengths": 0.647, "birefringence_at_589_nm": 2.227, "abbe_number": null, "onset_of_direct_absorption_at_1_per_μm_eV": 1.99, "onset_above_band_gap_eV": 0.05, "onset_of_direct_absorption_at_10_per_μm_eV": 2.14, "direct_absorption_at_589_nm_per_μm": 7.7, "efficiency_of_an_ideal_solar_cell_0.5_μm_thick_by_direct_absorption_percent": 22.2}, "ground_state": {"method": "r²SCAN", "program": "dft", "energy_above_hull_meV_per_atom": 67, "magnetic_order": "none"}, "notes_on_the_results": {"notes": ["Every transition is moved up by 0.59 eV, which makes the least direct gap 1.99 eV, as in HSE06. The band gap in HSE06 is 1.94 eV, and without phonons nothing is absorbed between the two.", "The transition across r²SCAN's least direct gap, at a point near k = (0.21, 0.48, 0.46), is allowed: its Kane energy 2|p|²/m is 2.15 eV, as a mean over polarisations.", "Some polarisation reaches 1 per μm at 1.99 eV, and at 2.55 eV all of them do, a spread of 0.56 eV. The first polarisation lies at 9° from b and the last nearly perpendicular to the ab plane, 88° apart.", "Up to 9 eV, the mean ε₂, smoothed, has peaks of 7.1 at 2.3 eV and 11 at 4.4 eV.", "Light of 589 nm lies above the direct gap, so the index there is the real part of a complex one, which we haven't tested and which can change fast with the wavelength. The mean index doesn't rise from 656 nm to 486, where it is 3.46 and 3.07, so it has no Abbe number.", "The mean indices, the absorption, its onsets and the efficiency are from n and k averaged over the three principal polarisations, whose permittivities are the eigenvalues of the complex tensor. The electronic permittivity is the mean of those eigenvalues in the static limit, and so needn't be the mean index squared. At 589 nm the three polarisations have indices of 3.04, 3.14 and 5.26, and coefficients 4πk/λ of 0.37, 0.35 and 22 per μm. The onsets that are given for single polarisations are for linear ones, which needn't be these. Where the polarisations differ much, a real film or powder can be far from their mean, depending on its grains' size and orientation.", "Sunlight (AM1.5G) offers 16.0 mA/cm² above the band gap of 1.94 eV, of which a film 500 nm thick on a mirror, with no reflection at its front, absorbs 14.8. With only the radiative loss of a perfect absorber with that gap, a film's efficiency would be 22.2%."]}, "run_times": {"this_property": ["HSE06 single point with band energies (6 atoms, 140 k-points, bands at 10 k-points): 23 s on 16 vCPUs (AMD EPYC).", "r²SCAN single point with independent-particle optics, 2 runs (6 atoms, 140 k-points): 12 s (1 k-point for the optics, 20 empty bands) and 7.2 min (35 empty bands) on 4 vCPUs (AMD EPYC).", "Together these used 36 vCPU-minutes."]}}